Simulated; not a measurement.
{"formula": "Ba3Si23", "space_group": "Pm-3n", "property": "relaxed structure and formation energy", "method": {"name": "r²SCAN", "program": "dft", "known_error": "On alloys and other crystals with few anions or none in our tests, it missed measured formation enthalpies by 0.05 eV per atom and volumes by 1.5% on average. Its competing phases and elements may have used any of our builds. Put on one zero, their energies agreed within 0.13 meV per atom in nine of ten, but about one magnetic run in fifty ended in another state."}, "notes": ["A learned potential took the relaxation's first steps, and DFT finished it. No distortion of lower symmetry was looked for, except any that an order of spins or orbitals brings, so the crystal may be unstable against one.", "The hull is built from a list of measured and predicted phases of these elements, in the same method. Most of those were relaxed by a learned potential and then loosely by DFT, which in a few left the potential's cell as it was.", "The states at the Fermi level are averaged over about 0.1 eV.", "A label such as Si1 counts that element's sites, in the structure's order.", "The formation energy is relative to bcc Ba and diamond Si.", "Our list of phases has no other structure of this formula, so none was compared.", "The relaxed crystal is itself among the listed phases, one from the Materials Project."], "values": {"formation_energy_eV_per_atom": -0.104, "energy_above_hull_meV_per_atom": 54, "cohesive_energy_eV_per_atom": 4.47, "band_gap_eV": 0.0, "states_at_fermi_level_per_eV_per_atom": 0.45, "unenhanced_sommerfeld_coefficient_mJ_per_K2_per_mol_of_atoms": 1.07, "density_g_per_cm3": 3.25, "volume_Å3_per_atom": 20.82, "magnetic_order": "none", "dimensions_of_bonding": 3, "is_polar": false, "nearest_neighbours_Å": {"Si–Si": 2.34, "Ba–Si": 3.49}, "neighbours": {"Ba": "24 Si at 3.49 to 3.93 Å", "Si1": "4 Si at 2.41 Å and 4 Ba at 3.63 Å", "Si2": "4 Si (1 at 2.34 and 3 at 2.35 Å) and 3 Ba at 3.81 Å [12 more Si at 3.78 to 3.86 Å]", "Si3": "4 Si (2 at 2.35, 1 at 2.41 and 1 at 2.48 Å) and 3 Ba (2 at 3.49 and 1 at 3.93 Å) [10 more Si at 3.81 to 3.89 Å]"}, "lowest_mixture_of_other_formulas": [{"formula": "Si", "share_of_atoms": 0.654}, {"formula": "BaSi2", "space_group": "Pnma", "share_of_atoms": 0.346, "formation_energy_eV_per_atom": -0.456, "structure_is_from": "the Materials Project"}], "energy_above_that_mixture_meV_per_atom": 54}, "structure": {"cell": {"a": 10.268}, "sites": [["Ba", "6c", 0.25, 0, 0.5], ["Si", "6d", 0.25, 0.5, 0], ["Si", "16i", 0.1842, 0.1842, 0.1842], ["Si", "24k", 0, 0.1206, 0.304]], "relaxed_in": "r²SCAN", "before_relaxation": {"source": "a calculated one from the Alexandria database", "space_group": "Pm-3n", "cell": {"a": 10.305}, "sites": [["Ba", "6c", 0.25, 0, 0.5], ["Si", "6d", 0.25, 0.5, 0], ["Si", "16i", 0.1842, 0.1842, 0.1842], ["Si", "24k", 0, 0.1205, 0.3044]]}}, "notes_on_the_results": {"notes": ["No moments survive from a start with parallel spins."]}, "run_times": {"relaxation_and_ground_state": ["The learned potential PET-MAD, first guess at the structure, which DFT may not use (52 atoms): 12 s on 4 vCPUs (AMD EPYC).", "r²SCAN single point, 4 runs (52 atoms): from 9 s (3×3×3 k-mesh, spin-polarised) to 20 s (5×5×5 k-mesh) on 16 vCPUs, summing to 50 s.", "r²SCAN relaxation (52 atoms, 54 k-points, 5 steps): 10 s on 16 vCPUs (AMD EPYC).", "r²SCAN single point with band energies (52 atoms, 54 k-points, bands at 19 k-points): 26 s on 16 vCPUs (Intel Xeon).", "Together these used 24 vCPU-minutes."]}}